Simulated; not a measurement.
{"formula": "MgZrIr4Zn2", "space_group": "P4/mmm", "property": "orbital make-up of the electronic states", "method": {"name": "r²SCAN, with Löwdin's projections of the states", "program": "our DFT code", "known_error": "In our tests on 61 crystals, our DFT code and VASP agreed within 0.05 eV on a centre and 1 point on a share nine times in ten, but another choice of orbitals often changes a share by 10 to 60% of itself, and typically moves a centre by 0.1 eV, or by 0.3 for an early metal's d and 0.7 for a metal's p."}, "notes": ["Our DFT code projects the states on free atoms' orbitals, made orthogonal by Löwdin's method, and our own script averages over energy, so counts and shares are approximate.", "A shell's centre is the mean energy of the middle 80% of its filled states, over all its element's atoms, and its marks are the means around their 10% and 90% points. Its count includes its share of the bonds, so a formally empty shell has one too.", "In our tests against measurement (in arXiv:1505.05245 and arXiv:2007.11150), r²SCAN put the d states of Zn and Cd 1.6 to 3.2 eV too high.", "Energies are from the Fermi level, and states are counted down to −12 eV, or −17 for Zr 4d and Zn 3d. A shell may have gaps between its marks, so its centre is a mean and needn't be a level. Weight in a distant band can pull a mark far out, and the centre too.", "Densities of states are of both spins, and are converged to about 5%, except beside narrow peaks and in dips. Those at the Fermi level are averaged over about 0.1 eV, so beside a steep edge they take in its tail.", "The rest of the states lies in shells that aren't named, such as most elements' outer s, or in no orbital, as between the atoms. Most metals' empty p shells aren't projected on, so their neighbours' counts and shares take in part of that weight.", "These states are calculated without spin–orbit coupling, which would split Ir 5d."], "structure": {"cell": {"a": 4.377, "c": 6.197}, "sites": [["Mg", "1a", 0, 0, 0], ["Zr", "1d", 0.5, 0.5, 0.5], ["Ir", "4i", 0, 0.5, 0.2411], ["Zn", "1b", 0, 0, 0.5], ["Zn", "1c", 0.5, 0.5, 0]], "relaxed_in": "r²SCAN", "starting_structure": "a calculated one from the Open Quantum Materials Database"}, "values": {"filled_shells": {"Zr 4d": {"electrons_per_atom": 3.1, "centre_eV": -3.11, "lower_mark_eV": -5.9, "upper_mark_eV": -0.9}, "Ir 5d": {"electrons_per_atom": 8.3, "centre_eV": -2.39, "lower_mark_eV": -4.7, "upper_mark_eV": -0.8}, "Zn 3d": {"electrons_per_atom": 10.0, "centre_eV": -6.78, "lower_mark_eV": -7.0, "upper_mark_eV": -5.8}}, "states_at_the_fermi_level_per_eV_per_atom": 0.32, "mean_states_per_eV_per_atom_in_ranges_from_the_fermi_level": {"−1.5 to 0 eV": 1.02, "−0.3 to 0 eV": 0.4, "0 to 0.3 eV": 0.29, "0 to 1.5 eV": 0.2}, "shares_at_the_fermi_level_percent": {"Ir 5d": 57, "Zr 4d": 11, "Zn 3d": 1, "the rest": 31}, "states_at_the_fermi_level_per_eV_per_atom_of_its_element": {"Zr 4d": 0.28, "Ir 5d": 0.36, "Zn 3d": 0.013}}, "ground_state": {"method": "r²SCAN", "program": "our DFT code", "energy_above_hull_meV_per_atom": 65, "magnetic_order": "none"}, "notes_on_the_results": {"notes": ["Within 1.5 eV of the Fermi level the density of states, per eV and atom and averaged over about 0.1 eV, is highest (1.51) at −1.45 eV. Within 1.5 eV of the Fermi level it is lowest (0.12) at +1.00 eV."]}, "run_times": {"this_property": ["Our DFT code, r²SCAN single point with density of states (8 atoms, 384 k-points, 2,475-point k-mesh for the density of states): 20 s on 16 vCPUs (Intel Xeon)."]}}